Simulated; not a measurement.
{"formula": "CsCuZnS2", "space_group": "Cmme", "property": "orbital make-up of the electronic states", "method": {"name": "r²SCAN+rVV10, with Löwdin's projections of the states", "program": "our DFT code", "known_error": "In our tests on 61 crystals, our DFT code and VASP agreed within 0.05 eV on a centre and 1 point on a share nine times in ten, but another choice of orbitals often changes a share by 10 to 60% of itself, and typically moves a centre by 0.1 eV, or by 0.3 for an early metal's d and 0.7 for a metal's p."}, "notes": ["Our DFT code projects the states on free atoms' orbitals, made orthogonal by Löwdin's method, and our own script averages over energy, so counts and shares are approximate.", "A shell's centre is the mean energy of the middle 80% of its filled states, over all its element's atoms, and its marks are the means around their 10% and 90% points. Its count includes its share of the bonds, so a formally empty shell has one too.", "In our tests against measurement (in arXiv:1505.05245 and arXiv:2007.11150), r²SCAN put the d states of Zn and Cd 1.6 to 3.2 eV too high.", "Energies are from the valence-band top, and states are counted down to −12 eV, or −17 for Cs 5p, Zn 3d and S 3p. A shell may have gaps between its marks, so its centre is a mean and needn't be a level. Weight in a distant band can pull a mark far out, and the centre too.", "The shares of the highest filled and the lowest empty state are means over any states that are degenerate with them. Those within 0.3 eV can differ, since a flatter band nearby can outweigh that state.", "The empty d shell of Cs isn't projected on, so the other atoms' shares take in part of that weight.", "These states are calculated without spin–orbit coupling, which would split Cs 5p.", "The remaining notes are on the crystal's structure and ground state.", "r²SCAN+rVV10 puts Cu's and Ag's filled d levels too high, so such a compound's gap is typically 0.6 to 1.1 eV too narrow, and can close."], "caution": "Some of these results are doubtful; see the notes after them.", "values": {"filled_shells": {"Cs 5p": {"electrons_per_atom": 6.0, "centre_eV": -8.63, "lower_mark_eV": -8.9, "upper_mark_eV": -8.1}, "Cu 3d": {"electrons_per_atom": 9.7, "centre_eV": -1.54, "lower_mark_eV": -3.1, "upper_mark_eV": -0.6}, "Zn 3d": {"electrons_per_atom": 10.0, "centre_eV": -6.62, "lower_mark_eV": -6.8, "upper_mark_eV": -5.9}, "S 3p": {"electrons_per_atom": 5.2, "centre_eV": -2.84, "lower_mark_eV": -5.3, "upper_mark_eV": -0.8}}, "shares_within_0.3_eV_of_the_valence_band_top_percent": {"Cu 3d": 61, "S 3p": 25, "Zn 3d": 1, "the rest": 13}, "shares_within_0.3_eV_of_the_conduction_band_bottom_percent": {"S 3p": 2, "the rest": 97}, "shares_of_the_highest_filled_state_percent": {"Cu 3d": 56, "S 3p": 33, "Zn 3d": 1, "the rest": 9}, "shares_of_the_lowest_empty_state_percent": {"S 3p": 2, "the rest": 98}}, "structure": {"cell": {"a": 5.965, "b": 13.583, "c": 5.93}, "sites": [["Cs", "4g", 0, 0.25, 0.2352], ["Cu", "4c", 0, 0, 0], ["Zn", "4b", 0.25, 0, 0.5], ["S", "8m", 0, 0.0977, 0.7155]], "relaxed_in": "r²SCAN+rVV10", "starting_structure": "a calculated one from the Alexandria database"}, "ground_state": {"method": "r²SCAN+rVV10", "program": "our DFT code", "energy_above_hull_meV_per_atom": 6, "magnetic_order": "none"}, "notes_on_the_results": {"notes": ["The highest energy at which Cs 5p holds most of the states is −8.20 eV, and the next band begins 1.10 eV above that.", "The rest of the states lies in shells that aren't named, such as most elements' outer s, or in no orbital, as between the atoms. At the conduction-band bottom it is so large that the named shells are a poor description. Most metals' empty p shells aren't projected on, so their neighbours' counts and shares take in part of that weight."]}, "run_times": {"this_property": ["Our DFT code, r²SCAN+rVV10 single point with density of states (10 atoms, 5×5×5 k-mesh, 10×10×10 k-mesh for the density of states): 31 s on 16 vCPUs (Intel Xeon)."]}}